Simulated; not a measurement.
{"formula": "PdAsS", "space_group": "P2_13", "property": "shifts of the vibrations at Γ with pressure", "method": {"name": "harmonic modes at Γ, from force constants by perturbation theory in r²SCAN, in cells with 2% less and more volume, with the shape and atoms relaxed", "program": "The DFT code, with our own scripts for the modes and their slopes", "known_error": "In our only test on a metal, Sb, the slope was nearly twice the measured one, while in 14 insulators without moments, half of 62 measured slopes, all under 10 cm⁻¹ per GPa, were met within 0.4."}, "notes": ["A Grüneisen parameter is −d ln ν/d ln V, and a slope is that times the frequency over the bulk modulus, both at zero pressure and 0 K.", "In our tests, two codes' Grüneisen parameters differed by up to 0.15 for lines above 170 cm⁻¹, and mostly by up to 0.4 for those from 90 to 150, and none under 90 was compared. For a line near 90 cm⁻¹ that pressure softens fast, they were −5.9 and −4.4.", "In our tests on 20 non-magnetic metals in r²SCAN, 1.5 times the k-points along each axis changed the highest line's Grüneisen parameter by 3% or less in 18, and by 10 and 14% in the other two.", "The k-points can move a metal's low modes far: in our tests a denser mesh raised one by half in one metal, and made a large imaginary one real in another."], "caution": "Some of these results are doubtful; see the notes after them.", "values": {"highest_mode_slope_cm-1_per_GPa": 2.4, "highest_mode_gruneisen_parameter": 0.78, "least_gruneisen_parameter_of_modes_from_50_cm-1": 0.3, "modes": [{"frequency_cm-1": 104, "symmetry": "T", "allowed_in": "Raman and infrared", "gruneisen_parameter": 0.3, "slope_cm-1_per_GPa": 0.3, "kinetic_energy_and_motion": "Pd 55%, As 32%"}, {"frequency_cm-1": 106, "symmetry": "A", "allowed_in": "Raman", "gruneisen_parameter": 0.8, "slope_cm-1_per_GPa": 0.8, "kinetic_energy_and_motion": "Pd 49%, As 40%"}, {"frequency_cm-1": 110, "symmetry": "E", "allowed_in": "Raman", "gruneisen_parameter": 0.7, "slope_cm-1_per_GPa": 0.7, "kinetic_energy_and_motion": "Pd 67%, As 29%"}, {"frequency_cm-1": 145, "symmetry": "T", "allowed_in": "Raman and infrared", "gruneisen_parameter": 0.7, "slope_cm-1_per_GPa": 0.9, "kinetic_energy_and_motion": "Pd 79%, As 18%"}, {"frequency_cm-1": 174, "symmetry": "T", "allowed_in": "Raman and infrared", "gruneisen_parameter": 1.6, "slope_cm-1_per_GPa": 2.5, "kinetic_energy_and_motion": "As 46%, Pd 44%"}, {"frequency_cm-1": 179, "symmetry": "A", "allowed_in": "Raman", "gruneisen_parameter": 1.27, "slope_cm-1_per_GPa": 2.1, "kinetic_energy_and_motion": "Pd 51%, As 41%"}, {"frequency_cm-1": 200, "symmetry": "E", "allowed_in": "Raman", "gruneisen_parameter": 1.64, "slope_cm-1_per_GPa": 3.0, "kinetic_energy_and_motion": "As 69%, Pd 22%"}, {"frequency_cm-1": 205, "symmetry": "T", "allowed_in": "Raman and infrared", "gruneisen_parameter": 1.59, "slope_cm-1_per_GPa": 3.0, "kinetic_energy_and_motion": "As 64%, Pd 21%"}, {"frequency_cm-1": 220, "symmetry": "T", "allowed_in": "Raman and infrared", "gruneisen_parameter": 1.9, "slope_cm-1_per_GPa": 3.8, "kinetic_energy_and_motion": "As 54%, Pd 39%"}, {"frequency_cm-1": 237, "symmetry": "E", "allowed_in": "Raman", "gruneisen_parameter": 2.5, "slope_cm-1_per_GPa": 5.4, "kinetic_energy_and_motion": "S 86%"}, {"frequency_cm-1": 240, "symmetry": "T", "allowed_in": "Raman and infrared", "gruneisen_parameter": 2.27, "slope_cm-1_per_GPa": 5.0, "kinetic_energy_and_motion": "S 72%, As 17%"}, {"frequency_cm-1": 269, "symmetry": "T", "allowed_in": "Raman and infrared", "gruneisen_parameter": 2.01, "slope_cm-1_per_GPa": 4.9, "kinetic_energy_and_motion": "S 89%"}, {"frequency_cm-1": 324, "symmetry": "A", "allowed_in": "Raman", "gruneisen_parameter": 0.66, "slope_cm-1_per_GPa": 1.9, "kinetic_energy_and_motion": "S 81%, As 19%; stretches As–S"}, {"frequency_cm-1": 333, "symmetry": "T", "allowed_in": "Raman and infrared", "gruneisen_parameter": 0.78, "slope_cm-1_per_GPa": 2.4, "kinetic_energy_and_motion": "S 77%, As 23%; stretches As–S"}], "bulk_modulus_GPa": 110}, "structure": {"cell": {"a": 5.992}, "sites": [["Pd", "4a", 0.249, 0.249, 0.249], ["As", "4a", 0.6382, 0.6382, 0.6382], ["S", "4a", 0.8563, 0.8563, 0.8563]], "relaxed_in": "r²SCAN", "starting_structure": "a measured one from the Crystallography Open Database"}, "ground_state": {"method": "r²SCAN", "program": "dft", "energy_above_hull_meV_per_atom": 0, "magnetic_order": "none"}, "notes_on_the_results": {"notes": ["If it's really a metal, free electrons largely hide the infrared lines.", "A separate calculation of its harmonic spectrum, by frozen waves, found no imaginary mode at its own wavevectors."]}, "run_times": {"this_property": ["r²SCAN relaxation in a fixed cell, 3 runs (12 atoms, 432 k-points): from 12 s (2 steps) to 17 s (4 steps) on 16 vCPUs, summing to 43 s.", "r²SCAN DFPT Γ-point phonons with their ground state, 3 runs (12 atoms, 432 k-points): 11 to 12 min each on 16 vCPUs (AMD EPYC), summing to 35 min.", "Together these used 9.4 vCPU-hours."]}}